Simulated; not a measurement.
{"formula": "Be2Si2AsP3", "space_group": "C2", "property": "piezoelectric response", "method": {"name": "r²SCAN, from the Berry phases and stresses of strained cells, the Born charges and the vibrations at Γ, at 0 K", "program": "dft", "known_error": "In our tests of r²SCAN on three crystals like wurtzite, d₃₃ was 2 to 20% from the measured one, and a soft crystal's coefficients, or those whose electrons' and atoms' parts largely cancel, can be much further off."}, "notes": ["The coefficients are the independent ones of one domain, in Voigt's notation, with x along a and y in the plane of a and b. e is for a held strain, and d for a free crystal.", "The remaining notes are on the crystal's structure and ground state.", "The gap in r²SCAN is typically 20 to 30% too narrow, by our tests."], "caution": "Some of these results are doubtful; see the notes after them.", "values": {"largest_longitudinal_e_C_per_m2": 0.22, "largest_longitudinal_d_pC_per_N": 1.2, "largest_shear_d_pC_per_N": 2.0, "size_of_hydrostatic_d_pC_per_N": 0.3, "largest_longitudinal_g_mV_m_per_N": 13.4, "largest_thickness_coupling_k2_percent": 0.3, "largest_shear_thickness_coupling_k2_percent": 0.4, "largest_clamped_film_e31f_C_per_m2": 0.2, "largest_harvesting_figure_GPa": 0.5, "e_C_per_m2": {"e14": -0.09, "e16": 0.14, "e21": 0.17, "e22": 0.03, "e23": -0.11, "e25": -0.11, "e34": -0.12, "e36": -0.12}, "d_pC_per_N": {"d14": -1.0, "d16": 1.6, "d21": 0.9, "d22": 0.1, "d23": -0.7, "d25": -1.3, "d34": -1.4, "d36": -1.3}, "elastic_constants_GPa": {"C11": 194, "C12": 58.8, "C13": 37.8, "C22": 169, "C23": 58.7, "C33": 189, "C44": 87.7, "C55": 67.1, "C66": 88.6, "C15": -15.7, "C25": 1.3, "C35": 16.5, "C46": 0.5}}, "structure": {"cell": {"a": 11.519, "b": 5.168, "c": 5.173, "beta": 116.53}, "sites": [["Be", "4c", 0.128, 0, 0.8702], ["Si", "4c", 0.1268, 0.4868, 0.3824], ["As", "2a", 0, 0.761, 0], ["P", "2b", 0, 0.2283, 0.5], ["P", "4c", 0.25, 0.2424, 0.2379]], "relaxed_in": "r²SCAN", "starting_structure": "a calculated one from the Open Quantum Materials Database"}, "ground_state": {"method": "r²SCAN", "program": "dft", "energy_above_hull_meV_per_atom": 4, "magnetic_order": "none"}, "notes_on_the_results": {"notes": ["The longitudinal e is largest in size along (x, y, z) = (−0.76, 0.59, 0.26), at +0.22 C/m². Of that, +0.69 comes from the electrons with the atoms held, and −0.47 from the atoms' shifts.", "A plate's most nearly longitudinal thickness vibration has a coupling k² of up to 0.3%, with the plate's normal along (x, y, z) = (−0.75, 0.60, 0.27). Along it, the static permittivity with the cell held is 10.1, and the stiffness against stretching is 214 GPa. A shear thickness vibration's k² is up to 0.4%, with the normal along (x, y, z) = (−0.30, 0.71, 0.64).", "In a film that its substrate holds in the plane, the transverse coefficient e₃₁,f, which is the charge on its faces for a stretch in the plane, is up to 0.20 C/m² in size, with the film's normal along b. The harvesting figure e₃₁,f²/ε is up to 0.5 GPa, with the normal along b, where the film's relative permittivity is 10.0.", "In size, the largest longitudinal d is 1.2 pC/N, along (x, y, z) = (−0.76, 0.59, 0.27). The largest voltage coefficient g of a plate with electrodes on its faces, which is d over the free crystal's permittivity, both along its normal, is 13.4 mV m/N, along (x, y, z) = (−0.76, 0.59, 0.27). The largest shear coefficient of any cut is 2.0 pC/N in size, with the field along b, and the shear in the plane normal to the field. The hydrostatic coefficient, which is the polarisation that an equal pressure on all sides gives, is 0.3 pC/N in size. For a field along the polar axis, in whichever sense gives the larger result, the least of the three principal strain coefficients is −0.9 pC/N.", "The electrons' and the atoms' parts largely cancel, so e and the figures that follow from it are rough."]}, "run_times": {"this_property": ["r²SCAN DFPT Γ-point phonons, permittivity and Born charges with their ground state (8 atoms, 144 k-points, 288-point k-mesh for the field's response in a reduced basis): 3.4 min on 16 vCPUs (Intel Xeon).", "r²SCAN single point with Berry-phase polarisation, 5 runs (8 atoms, 7×7×7 k-mesh): 26 to 40 s each on 4 vCPUs (Intel Xeon), summing to 3.0 min.", "r²SCAN single point with Berry-phase polarisation, 4 runs (8 atoms, 7×7×7 k-mesh): 7 to 16 s each on 16 vCPUs, summing to 43 s.", "Together these used 77 vCPU-minutes."]}}